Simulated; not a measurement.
{"formula": "MgGa2SiN4", "space_group": "I-42m", "property": "point defect", "of": {"defect": "N vacancy"}, "method": {"name": "HSE06 supercell at one k-point, with the atoms held where r²SCAN left them after a search in PBEsol, and corrected for its size", "program": "VASP 6.6.1, with our DFT code for the band gap and the permittivities, and pydefect 0.10.1 for the correction", "known_error": "Seven anion vacancies' levels were 0.5 eV from measured ones on average."}, "notes": ["Charges from +3 to −3 were calculated, in a supercell of 80 atoms whose images lie 9.6 Å apart. There, at one mean-value k-point, away from Γ, VASP relaxed 19 defect structures with PBEsol, and then, with r²SCAN, the best at each charge that the defect held. A relaxation stops, often at its first step in the second functional, once it is predicted to gain under 4 meV more in the first or 8 meV in the second, and that gain is counted. One that runs out of steps may have up to 50 meV left. The size correction (after Kumagai and Oba) uses a static permittivity of 8.8 to 9.5 by axis.", "VASP then ran HSE06 on six of the defect's structures and on the perfect cell, with the atoms held. Those are the states that were stable in r²SCAN or might become so, and the hybrid hasn't tested any other charge. The valence-band top is the perfect cell's highest level, moved by r²SCAN's step from its k-point to the true top, and the gap of 4.2 eV is HSE06's by our DFT code.", "The remaining notes are on the crystal's structure and ground state.", "The gap in r²SCAN is typically 20 to 30% too narrow, by our tests."], "caution": "Some of these results are doubtful; see the notes after them.", "structure": {"cell": {"a": 4.538, "c": 8.505}, "sites": [["Mg", "2a", 0, 0, 0], ["Ga", "4d", 0, 0.5, 0.25], ["Si", "2b", 0, 0, 0.5], ["N", "8i", 0.2211, 0.2211, 0.3793]], "relaxed_in": "r²SCAN", "starting_structure": "a calculated one from the Alexandria database"}, "values": {"host_band_gap_eV": 4.19, "stable_charges": [3, 2, 1, 0, -1], "transition_levels": [{"charges": "+3/+2", "above_valence_band_eV": 0.64, "below_conduction_band_eV": 3.55}, {"charges": "+2/+1", "above_valence_band_eV": 0.74, "below_conduction_band_eV": 3.46}, {"charges": "+1/0", "above_valence_band_eV": 3.33, "below_conduction_band_eV": 0.86}, {"charges": "0/-1", "above_valence_band_eV": 3.78, "below_conduction_band_eV": 0.41}]}, "ground_state": {"method": "r²SCAN", "program": "our DFT code", "energy_above_hull_meV_per_atom": 29, "magnetic_order": "none"}, "notes_on_the_results": {"notes": ["As the Fermi level rises through the gap, the defect's charge goes from +3 to +2, then +1, then 0, then −1. (+3/+2) lies 0.64 eV above the valence-band top and 3.55 eV below the conduction-band bottom. (+2/+1) lies 0.74 eV above the valence-band top and 3.46 eV below the conduction-band bottom. (+1/0) lies 3.33 eV above the valence-band top and 0.86 eV below the conduction-band bottom. (0/−1) lies 3.78 eV above the valence-band top and 0.41 eV below the conduction-band bottom.", "Counting from the valence-band top, the study from r²SCAN's energies, in the same gap, has (+3/+2) at 0.59 eV; (+2/+1) at 0.77 eV; (+1/0) at 3.25 eV; (0/−1) at 3.79 eV.", "At a charge of +3, its nearest Si (at first 1.75 Å away) moves about 0.45 Å outwards, its 2 nearest Ga (at first 1.95 Å away) move about 0.4 Å outwards, and its nearest Mg (at first 2.06 Å away) moves about 0.25 Å outwards. At a charge of +2, with one unpaired electron and 63% of the atoms' spin on two Ga, five N and one Si, its nearest Si (at first 1.75 Å away) moves about 0.25 Å outwards, its 2 nearest Ga (at first 1.95 Å away) move about 0.2 Å outwards, and its nearest Mg (at first 2.06 Å away) moves about 0.1 Å outwards. At a charge of +1, its nearest Si (at first 1.75 Å away) moves about 0.1 Å outwards, its 2 nearest Ga (at first 1.95 Å away) move by under 0.05 Å on average, and its nearest Mg (at first 2.06 Å away) moves by under 0.05 Å on average. At a charge of 0, with one unpaired electron and 37% of the atoms' spin on one Ga, its nearest Si (at first 1.75 Å away) moves by under 0.05 Å on average, its 2 nearest Ga (at first 1.95 Å away) move about 0.05 Å inwards, and its nearest Mg (at first 2.06 Å away) moves about 0.05 Å inwards. At a charge of −1, its nearest Si (at first 1.75 Å away) moves by under 0.05 Å on average, its 2 nearest Ga (at first 1.95 Å away) move about 0.15 Å inwards, and its nearest Mg (at first 2.06 Å away) moves about 0.15 Å inwards.", "The charge +2 is stable by only 0.05 eV, which is within this method's error, so it may not be stable at all. HSE06 often makes so wide a gap too narrow, by a few tenths of an eV or, in the widest, by over 2 eV, so levels may lie further from one edge or both than is given, and one just inside the true gap may be missed."]}, "run_times": {"this_property": ["Our DFT code, r²SCAN single point (8 atoms, 5×5×5 k-mesh): 7 s on 4 vCPUs (AMD EPYC).", "Our DFT code, HSE06 single point with band energies (8 atoms, 75 k-points, bands at 3 k-points): 24 s on 16 vCPUs (AMD EPYC).", "Our DFT code, r²SCAN single point with band energies (8 atoms, 245 k-points, bands at 4 k-points): 8 s on 4 vCPUs (AMD EPYC).", "Our DFT code, r²SCAN DFPT Γ-point phonons, permittivity and Born charges with their ground state (8 atoms, 5×5×5 k-mesh, further k-points of its own for the field's response): 4 s on one H100 GPU.", "pydefect, finite-size charge corrections, 27 runs: 2 to 3 s each on 4 vCPUs, summing to 68 s.", "Its runs, timed or not, include those on the perfect crystal, and the semilocal search for the defect's structures."]}}